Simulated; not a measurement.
{"formula": "InGa3O6", "space_group": "P-1", "property": "Seebeck coefficient against doping and temperature", "of": {"carriers": "holes"}, "method": {"name": "Boltzmann equation at a constant relaxation time, on r²SCAN's bands with spin–orbit coupling", "program": "The DFT code and BoltzTraP2 26.3.1"}, "notes": ["BoltzTraP2 interpolated the bands from 435 k-points that symmetry leaves distinct, and misses further points near the edges by about 3 meV.", "Each mass is that of one parabolic band with as many holes and the same conductivity or Seebeck coefficient.", "The values without an axis are for grains of all orientations side by side. In so low a symmetry the axes are the conductivity's principal ones, which are found anew at each doping and temperature.", "While one sign of carrier conducts, the coefficient depends on how the relaxation time changes with energy, and not on its length. The second set of values has scattering in proportion to the density of states, which in doped crystals missed measurements by more, nearly always falling short, and sometimes had the wrong sign.", "Doping only moves the Fermi level in the static crystal's bands, which is crude at 10²¹ per cm³. Phonon drag and polarons are left out, and whether the crystal can be so doped or so heated isn't calculated.", "The remaining notes are on the crystal's structure and ground state.", "The gap in r²SCAN is typically 20 to 30% too narrow, by our tests."], "caution": "Some of these results are doubtful; see the notes after them.", "structure": {"cell": {"a": 6.289, "b": 6.498, "c": 6.677, "alpha": 72, "beta": 61.95, "gamma": 75.79}, "sites": [["In", "2i", 0.0768, 0.3118, 0.195], ["Ga", "2i", 0.1081, 0.1729, 0.7089], ["Ga", "2i", 0.4052, 0.8117, 0.2941], ["Ga", "2i", 0.4222, 0.6883, 0.8169], ["O", "2i", 0.0628, 0.6664, 0.0614], ["O", "2i", 0.1295, 0.9665, 0.2635], ["O", "2i", 0.2392, 0.3233, 0.4042], ["O", "2i", 0.3013, 0.6778, 0.6035], ["O", "2i", 0.3683, 0.0101, 0.7688], ["O", "2i", 0.4555, 0.3527, 0.9321]], "relaxed_in": "r²SCAN", "starting_structure": "an ordered model of a disordered alloy, made by putting other elements into a structure from the Materials Project or the Crystallography Open Database and relaxing it with the learned potential PET-OMat"}, "values": {"net_doping_per_cm3": [1e+18, 1e+19, 1e+20, 1e+21], "seebeck_coefficient_microvolt_per_K": {"300 K": [793, 595, 396, 199], "600 K": [836, 638, 439, 239], "900 K": [862, 664, 465, 266]}, "seebeck_coefficient_with_scattering_by_density_of_states_microvolt_per_K": {"300 K": [777, 578, 382, 203], "600 K": [852, 654, 456, 258], "900 K": [871, 673, 474, 274]}, "seebeck_coefficient_by_axis_microvolt_per_K": {"best conducting": {"300 K": [787, 588, 390, 193], "600 K": [830, 631, 433, 233], "900 K": [852, 653, 455, 255]}, "second": {"300 K": [818, 620, 421, 220], "600 K": [847, 648, 450, 248], "900 K": [870, 671, 473, 273]}, "third": {"300 K": [797, 598, 400, 199], "600 K": [855, 657, 459, 261], "900 K": [903, 705, 507, 310]}}, "conductivity_over_relaxation_time_1e18_per_ohm_m_s": {"300 K": [0.0055, 0.055, 0.55, 5.1], "600 K": [0.0041, 0.041, 0.41, 3.9], "900 K": [0.0034, 0.034, 0.34, 3.3]}, "conductivity_over_relaxation_time_by_axis_1e18_per_ohm_m_s": {"best conducting": {"300 K": [0.012, 0.12, 1.2, 11], "600 K": [0.0085, 0.085, 0.85, 8.1], "900 K": [0.0069, 0.069, 0.68, 6.6]}, "second": {"300 K": [0.0028, 0.028, 0.27, 2.7], "600 K": [0.0023, 0.023, 0.23, 2.3], "900 K": [0.002, 0.02, 0.2, 2.0]}, "third": {"300 K": [0.0018, 0.018, 0.17, 1.6], "600 K": [0.0014, 0.014, 0.14, 1.3], "900 K": [0.0013, 0.013, 0.13, 1.3]}}, "fermi_level_below_the_valence_band_top_eV": {"300 K": [-0.19, -0.13, -0.07, 0.0], "600 K": [-0.42, -0.3, -0.18, -0.05], "900 K": [-0.66, -0.48, -0.3, -0.11]}, "conductivity_mass_in_electron_masses": {"300 K": [5.1, 5.1, 5.1, 5.6], "600 K": [6.9, 6.9, 6.9, 7.2], "900 K": [8.3, 8.3, 8.3, 8.5]}, "seebeck_mass_in_electron_masses": {"300 K": [10, 10, 10, 9.5], "600 K": [7.1, 7.1, 7.1, 6.7], "900 K": [5.8, 5.8, 5.8, 5.6]}, "highest_power_factor_over_relaxation_time_1e10_W_per_m_K2_s": {"300 K": 20, "600 K": 22, "900 K": 23}, "doping_at_that_power_factor_per_cm3": {"300 K": 1e+21, "600 K": 1e+21, "900 K": 1e+21}, "seebeck_coefficient_at_that_power_factor_microvolt_per_K": {"300 K": 199, "600 K": 239, "900 K": 266}, "gap_of_these_bands_eV": 2.64}, "ground_state": {"method": "r²SCAN", "program": "dft", "energy_above_hull_meV_per_atom": 12, "magnetic_order": "none"}, "notes_on_the_results": {"notes": ["The holes are so heavy that they may hop rather than move in bands, which the calculation assumes.", "The bands have a gap of 2.64 eV, against a gap of 2.64 eV without spin–orbit coupling.", "Within 0.3 eV of their top, the valence bands have maxima at a point near k = (0.36, 0.07, 0.18) (2 valleys), at the zone-boundary point k = (0, 0, 0.5) (one valley, 0.16 eV lower) and at Γ (one valley, 0.22 eV lower). Here k is in the reciprocal axes of the conventional cell. Valleys with a barrier of under 15 meV between them count as one.", "The highest power factor is sought among the dopings of 10¹⁷ to 10²¹ per cm³ that give the coefficient the carriers' own sign, and leave the Fermi level within 0.5 eV of the gap. At 300, 600 and 900 K it is still rising at one of those limits."], "on_the_method": {"known_error": "In our only tests with gaps over 1 eV in r²SCAN, on three oxides and TiCoSb, whose gaps reach 2.2 eV, it fell short of all 14 measured coefficients, typically by a third."}}, "run_times": {"this_property": ["r²SCAN+SOC single point with band energies, 4 runs (20 atoms, 48 k-points): from 26 s (bands at 80 k-points) to 58 s (bands at 151 k-points) on 16 vCPUs (AMD EPYC), summing to 2.9 min.", "BoltzTraP2, band interpolation and Boltzmann transport (20 atoms, 13 bands, 435 irreducible k-points): 11 s on 4 vCPUs (AMD EPYC).", "BoltzTraP2, band interpolation and search for valleys (20 atoms, 13 bands, 435 irreducible k-points): 6 s on 4 vCPUs (AMD EPYC).", "Together these used 47 vCPU-minutes."]}}